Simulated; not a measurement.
{"title": "C in place of Si, by its depth in H-covered Si(110)", "sort": "surface segregation", "process": "epitaxy on Si from the vapour, or its doping, pretreatment or contamination", "equation": "C (deep) + Si (shallow) → C (shallow) + Si (deep)", "surface": "H-covered Si(110): unreconstructed. Each dangling bond bears H.", "series": [{"series": "surface segregation, as the dopant changes (crystal: Si; face: (110); cover: H)", "what_changes": "the dopant", "here": "C"}, {"series": "surface segregation, as the face changes (dopant: C; crystal: Si; cover: H)", "what_changes": "the face", "here": "(110)"}, {"series": "surface segregation, as the crystal changes (dopant: C; face: (110); cover: H)", "what_changes": "the crystal", "here": "Si"}, {"series": "surface segregation, as the cover changes (dopant: C; crystal: Si; face: (110))", "what_changes": "the cover", "here": "H"}], "method": {"slab": "The slab has 9 atomic layers, and was built at the bulk's r²SCAN+rVV10 lattice constants. Its lowest layer is held, as is the underside's ending of H. The top's reconstruction and cover were chosen, and weren't tested against others. The dopant was relaxed from the lattice's sites. No other form, such as an interstitial, was searched for. For this record DFT relaxed all but the 24 held atoms of the slab's 132 (Si₁₀₇CH₂₄), in a periodic cell of 11.53 by 10.87 Å at 90° (1.25 nm²) that is 30 Å high.", "dft": "Plane-wave PAW DFT in our DFT code, with a cutoff of 510 eV (around which the plane waves fade out), a 2×2 mesh of k-points shifted from Γ by 0.5 and 0.5 of a step, Gaussian smearing of 0.02 eV and a dipole correction. Structures were converged on r²SCAN+rVV10's own forces, to 0.03 eV/Å unless a doubt says otherwise, by our optimiser, in which a learned potential only chooses the next point. Each energy is then a single point with a search for lower electronic states, magnetic ones included. The values in HSE06-D3(BJ), rev-vdW-DF2, RPBE and ωB97M-V are such single points on r²SCAN+rVV10's structures, and not those methods' own minima or saddles. RPBE has no dispersion term, so can put a state that dispersion binds, as it does a large adsorbed molecule, far too high.", "search": "Each slab was relaxed by DFT from the built lattice, with no search for rebuilt forms, so a lower form may exist."}, "known_errors": ["This sort of step missed our check against measurements. Against 6 measured segregation enthalpies on Si(001) and Ge(001), r²SCAN+rVV10 was off by 0.29 eV on average (53% of their mean size), and too low in 4. On the same structures the error was 0.30 eV (53%) in HSE06-D3(BJ), 0.26 eV (47%) in rev-vdW-DF2, 0.28 eV (51%) in RPBE. Of 9 differences over 0.3 eV between those cases, r²SCAN+rVV10 had the right sign in 8, and was off by 0.39 eV (72%) on average. The references are all one laboratory's, from growth that may not have reached equilibrium, and no compound was checked.", "On our structures, mostly of non-metals, VASP's single points repeated 133 of r²SCAN+rVV10's barriers to 0.008 eV on average (1% of their mean size), and 159 reaction energies to 0.012 eV (1%). A finer k-mesh moved such values by under 0.01 eV on average (under 1%), and by 0.17 eV at most.", "Segregation energies can depend more on the k-mesh than that average, where the dopant gives a carrier. A dopant can also give its carrier to the surface's own states, and its energy then needn't have levelled off by the deep reference's layer.", "Energies are electronic ones, extrapolated to no smearing, with no zero-point, thermal or entropy terms and no spin–orbit coupling. They hold for this slab and coverage, and the slab's size wasn't varied for this case."], "values": [{"quantity": "segregation energy to the top atomic layer", "definition": "The neutral slab's energy with the C atom there, less that with it in the sixth atomic layer, so it's negative where the shallower site is favoured. There is one C atom to 125 Å² of the face, so neither state is the dilute bulk's. In a covered site the C atom starts bonded to that site's H.", "eV": {"r²SCAN+rVV10": -1.28, "HSE06-D3(BJ)": -1.38, "rev-vdW-DF2": -1.15, "RPBE": -1.26, "ωB97M-V": -1.23}, "agreement": "The slab's 4 methods with dispersion agree on the sign, and span 0.23 eV, or 18% of r²SCAN+rVV10's value. RPBE, without dispersion, has the same sign as r²SCAN+rVV10."}, {"quantity": "segregation energy to the second atomic layer", "definition": "As for the value before, at this site.", "eV": {"r²SCAN+rVV10": -0.47, "HSE06-D3(BJ)": -0.5, "rev-vdW-DF2": -0.41, "RPBE": -0.4, "ωB97M-V": -0.49}, "agreement": "The slab's 4 methods with dispersion agree on the sign, and span 0.09 eV, or 19% of r²SCAN+rVV10's value. RPBE, without dispersion, has the same sign as r²SCAN+rVV10."}, {"quantity": "segregation energy to the third atomic layer", "definition": "As for the value before, at this site.", "eV": {"r²SCAN+rVV10": -0.11, "HSE06-D3(BJ)": -0.11, "rev-vdW-DF2": -0.1, "RPBE": -0.09, "ωB97M-V": -0.12}, "agreement": "The slab's 4 methods with dispersion agree on the sign, and span 0.02 eV, or 18% of r²SCAN+rVV10's value. RPBE, without dispersion, has the same sign as r²SCAN+rVV10."}, {"quantity": "segregation energy to the fourth atomic layer", "definition": "As for the value before, at this site.", "eV": {"r²SCAN+rVV10": -0.04, "HSE06-D3(BJ)": -0.04, "rev-vdW-DF2": -0.04, "RPBE": -0.04, "ωB97M-V": -0.04}, "agreement": "The slab's 4 methods with dispersion agree on the sign, and span 0.00 eV. RPBE, without dispersion, has the same sign as r²SCAN+rVV10."}], "states": {"about": "All of these are r²SCAN+rVV10's, unless a key names another method. An atom's number is its place in the cell, and a bonded neighbour is any atom within about 1.3 times the sum of the covalent radii, which at a saddle can be a mere contact. Bader's charges are left out where their basins were doubtful, and on a slab with covalent bonds between like atoms, where their signs can mislead. Löwdin's are on another scale, and are too positive by the electrons that their orbitals miss, as their mean shows. A slab's gap and edges are those of the whole thin slab at its k-points, surface states and underside included, so they aren't the material's own. Those points omit Γ, so they can overstate even the slab's gap, and serve only to compare states. The dipole is the whole cell's, and is positive where its positive end is on top.", "each": [{"state": "C in the top atomic layer", "formula": "Si₁₀₇CH₂₄", "forms_relaxed_by_dft": 1, "bonded_neighbours_Å": {"C5": "H131 1.10, Si17 1.93, Si3 1.96, Si2 1.96"}, "loewdin_charges_e": {"C5": -0.82, "mean of all atoms": 0.04}, "gap_eV": {"r²SCAN+rVV10": 1.49, "HSE06-D3(BJ)": 1.9}, "band_edges_from_the_vacuum_eV": {"r²SCAN+rVV10": {"highest_filled": -4.95, "lowest_empty": -3.46}, "HSE06-D3(BJ)": {"highest_filled": -5.17, "lowest_empty": -3.27}}, "dipole_e_Å": 0.05, "positions_Å": "Si2 4.16 1.60 22.40; Si3 7.37 1.60 22.40; C5 5.77 2.69 22.19; Si17 5.77 3.93 20.72; H131 5.77 3.32 23.10"}, {"state": "C in the second atomic layer", "formula": "Si₁₀₇CH₂₄", "forms_relaxed_by_dft": 1, "bonded_neighbours_Å": {"C17": "Si5 1.93, Si29 1.97, Si20 2.00, Si21 2.00"}, "loewdin_charges_e": {"C17": -0.81, "mean of all atoms": 0.04}, "gap_eV": {"r²SCAN+rVV10": 1.49, "HSE06-D3(BJ)": 1.9}, "band_edges_from_the_vacuum_eV": {"r²SCAN+rVV10": {"highest_filled": -5.05, "lowest_empty": -3.56}, "HSE06-D3(BJ)": {"highest_filled": -5.27, "lowest_empty": -3.37}}, "dipole_e_Å": -0.01, "positions_Å": "Si5 5.77 3.03 22.05; C17 5.77 4.10 20.45; Si20 4.11 5.23 20.54; Si21 7.42 5.23 20.54; Si29 5.77 2.90 18.89"}, {"state": "C in the third atomic layer", "formula": "Si₁₀₇CH₂₄", "forms_relaxed_by_dft": 1, "bonded_neighbours_Å": {"C29": "Si17 1.98, Si41 1.99, Si27 2.02, Si26 2.02"}, "loewdin_charges_e": {"C29": -0.78, "mean of all atoms": 0.04}, "gap_eV": {"r²SCAN+rVV10": 1.47, "HSE06-D3(BJ)": 1.89}, "band_edges_from_the_vacuum_eV": {"r²SCAN+rVV10": {"highest_filled": -5.04, "lowest_empty": -3.57}, "HSE06-D3(BJ)": {"highest_filled": -5.26, "lowest_empty": -3.37}}, "dipole_e_Å": 0.0, "positions_Å": "Si17 5.77 3.87 20.25; Si26 4.11 1.56 18.68; Si27 7.42 1.56 18.68; C29 5.77 2.72 18.65; Si41 5.77 3.88 17.03"}, {"state": "C in the fourth atomic layer", "formula": "Si₁₀₇CH₂₄", "forms_relaxed_by_dft": 1, "bonded_neighbours_Å": {"C41": "Si29 2.00, Si53 2.00, Si45 2.02, Si44 2.02"}, "loewdin_charges_e": {"C41": -0.77, "mean of all atoms": 0.04}, "gap_eV": {"r²SCAN+rVV10": 1.48, "HSE06-D3(BJ)": 1.9}, "band_edges_from_the_vacuum_eV": {"r²SCAN+rVV10": {"highest_filled": -5.05, "lowest_empty": -3.57}, "HSE06-D3(BJ)": {"highest_filled": -5.27, "lowest_empty": -3.37}}, "dipole_e_Å": 0.0, "positions_Å": "Si29 5.76 2.91 18.38; C41 5.77 4.07 16.75; Si44 4.11 5.23 16.76; Si45 7.42 5.23 16.76; Si53 5.76 2.91 15.12"}, {"state": "C in the sixth atomic layer", "formula": "Si₁₀₇CH₂₄", "forms_relaxed_by_dft": 1, "bonded_neighbours_Å": {"C65": "Si53 2.00, Si77 2.01, Si68 2.02, Si69 2.02"}, "loewdin_charges_e": {"C65": -0.77, "mean of all atoms": 0.04}, "gap_eV": {"r²SCAN+rVV10": 1.48, "HSE06-D3(BJ)": 1.9}, "band_edges_from_the_vacuum_eV": {"r²SCAN+rVV10": {"highest_filled": -5.05, "lowest_empty": -3.57}, "HSE06-D3(BJ)": {"highest_filled": -5.27, "lowest_empty": -3.37}}, "dipole_e_Å": 0.0, "positions_Å": "Si53 5.77 2.91 14.54; C65 5.77 4.07 12.91; Si68 4.11 5.23 12.92; Si69 7.42 5.23 12.92; Si77 5.77 2.90 11.27"}]}, "run_times": ["r²SCAN+rVV10 relaxation in our DFT code, with the learned potential PET-MAD choosing the steps, 5 runs (132 atoms): 85 to 130 s each on 16 vCPUs (AMD EPYC).", "r²SCAN+rVV10 single point in our DFT code, with a search for lower electronic states, 5 runs (132 atoms): 87 to 150 s each on 16 vCPUs (AMD EPYC).", "rev-vdW-DF2 single point in our DFT code, with a search for lower electronic states, 5 runs (132 atoms): 63 to 104 s each on 16 vCPUs (AMD EPYC, Intel Xeon).", "RPBE single point in our DFT code, with a search for lower electronic states, 5 runs (132 atoms): 62 to 85 s each on 16 vCPUs (AMD EPYC).", "HSE06-D3(BJ) single point in our DFT code, with a search for lower electronic states, 5 runs (132 atoms): 17 to 24 s each on one H200.", "ωB97M-V single point in our DFT code, with a search for lower electronic states, 5 runs (132 atoms): 50 to 62 s each on one H200."]}